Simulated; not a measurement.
{"material": "amorphous SiO₂/largely crystalline HfO₂ with an oxide layer of 75% Ce and 25% V", "family": "dipole layers between amorphous silica and largely crystalline hafnia", "design": {"dopant": "V", "codopant": "Ce", "share": 75}, "added_cations_1e14_per_cm2": {"Ce": 5.44, "V": 1.81}, "method": "Learned potentials made this structure. NEP89 quenched the two films, and PET-MAD relaxed them, and then, with every mass set to 25 u, melted the middle of the stack at 5000 K, held it at 3200 K for 4.5 ps, cooled it to 1400 K in 9 ps and then to 100 K, and relaxed it. r²SCAN at 500 eV (PAW, Γ point, dipole correction) then relaxed it for up to 12 steps, towards 0.12 eV/Å. Atoms tagged 0 stayed where the potentials put them, and those tagged 2 moved as one body. The undoped stacks' and crystalline oxides' values were calculated beforehand in the DFT code, with the same PAW files. A threshold shift is the vacuum step of a blank, which is the same stack with a layer of HfO₂, less this stack's.", "check_against_measurements": "This method missed its check: for six elements, differences between mean shifts were 0.32 V off, where 0.25 was allowed and predicting no change gives 0.44. That supports a large change's direction, and not its size. The other quantities are unchecked. No measured shift was compared for Ce. No measured shift was compared for V.", "limits": "There is no silicon channel, gate metal or fixed charge, and the layer was put at the interface by hand. The potentials have no explicit long-range electrostatics. PET-MAD's energies favour large dipoles more than r²SCAN's do, so it probably exaggerates differences between layers. The slab's free faces can set its gap. The melt's height is fixed by an assumed volume for each oxide, which the added thickness mostly repeats.", "note": "This is one small glass. Its step scatters from glass to glass by 0.6 to 1.2 V, depending on the layer, so only the mean of many is a prediction. A state's shares are as the DFT code divides it among the atoms, and another division would give other shares.", "zero_of_the_shifts": "The blank only adds HfO₂ to HfO₂, which should shift nothing, yet its vacuum step lies 0.26 ± 0.05 V from that of the stack with no layer, for an unknown cause. So the zero of these shifts is unsure by about that much, and those from the blank were mostly more negative than the measured ones.", "threshold_shift_of_all_cells_V": {"mean": -0.461, "standard_error": 0.061, "cells": 122, "mean_from_the_stack_with_no_layer": -0.198}, "r2SCAN": {"vacuum_step_hafnia_less_silica_eV": -0.544, "slab_gap_eV": 1.443, "highest_filled_state_shares": {"O": 0.95, "Si": 0.0, "Hf": 0.05, "Ce": 0.0, "V": 0.0}, "lowest_empty_state_shares": {"O": 0.05, "Si": 0.0, "Hf": 0.0, "Ce": 0.94, "V": 0.01}, "threshold_shift_V": -0.685, "largest_force_left_eV_per_angstrom": 0.765, "dopants": {"Ce": {"effective_coordination_number": 5.39, "oxygen_bond_angstrom": 2.244, "share_of_its_oxygens_on_Si": 0.07, "share_of_its_oxygens_on_Hf": 0.79}, "V": {"effective_coordination_number": 4.29, "oxygen_bond_angstrom": 1.761, "share_of_its_oxygens_on_Si": 0.11, "share_of_its_oxygens_on_Hf": 0.67}}, "Si_O_Si_bridges": 47, "oxygens_on_one_Si": 2, "O_O_bonds": 0}, "structure_from_the_learned_potentials": {"cell_angstrom": [10.5, 10.5, 30.0], "elements": "O Si O O Si Si O O O O O Si O Si O Si O O Si O O O O Si Si O Si O Si O Si O O O Si Si O O Si O O O Si O Si O Si Si Si O O O Si Si O O O Si O O O O O O O Si O O O O O O O O O Hf Hf O O O O O O O O Hf O O O O O O O Hf O O O O O O Hf Hf O O O O Hf O Hf Hf O O O Hf Hf O O O O Hf O O O Hf O Hf O O O Hf Hf Hf O Hf O Hf O Hf Hf Hf Hf O O Hf Ce O O O Ce Ce O O O O O O O Ce V O V O O O O Ce Ce O O", "tags": "1000001100100110001011011011110010101011100100010011000011100010000010102122111222221221122212122111122111111221111212211121222222222211112211111111111111111111111111111", "positions_angstrom": [[8.406, 9.446, 9.863], [5.124, 1.172, 6.46], [5.323, 3.706, 8.798], [8.865, 1.651, 6.163], [7.66, 2.62, 6.682], [10.136, 1.412, 7.133], [7.773, 1.212, 12.576], [3.76, 0.406, 10.566], [8.237, 4.099, 6.429], [4.528, 6.225, 8.804], [10.397, 0.494, 12.511], [8.641, 9.618, 8.29], [7.549, 8.554, 5.438], [3.52, 0.968, 12.049], [2.837, 2.413, 12.027], [0.167, 6.698, 8.824], [8.772, 8.165, 7.588], [3.753, 8.69, 9.265], [2.832, 9.97, 9.63], [9.89, 0.076, 8.011], [9.115, 4.245, 10.399], [5.063, 2.896, 18.728], [0.75, 8.021, 8.028], [9.849, 7.331, 11.818], [1.013, 9.874, 12.098], [2.434, 0.303, 8.324], [7.33, 8.663, 10.795], [8.285, 7.823, 11.81], [2.303, 3.777, 11.278], [3.336, 4.301, 10.171], [5.025, 7.752, 8.848], [9.002, 6.321, 5.62], [6.222, 1.756, 10.512], [10.246, 2.674, 8.162], [9.281, 1.614, 12.105], [6.013, 2.256, 8.995], [7.378, 9.639, 15.943], [3.163, 4.462, 7.401], [10.052, 3.013, 9.776], [9.882, 5.84, 12.464], [6.438, 9.748, 11.575], [3.552, 1.296, 6.08], [1.809, 5.321, 7.098], [2.417, 10.47, 12.838], [9.44, 5.14, 6.648], [1.423, 5.681, 8.651], [2.34, 0.419, 6.714], [8.986, 4.527, 12.033], [8.935, 7.883, 5.979], [7.305, 10.165, 7.565], [1.489, 9.71, 10.542], [9.772, 9.349, 16.33], [4.047, 4.688, 8.793], [1.264, 8.144, 6.479], [5.156, 1.198, 8.098], [0.493, 4.634, 6.378], [6.265, 7.82, 9.913], [6.368, 0.836, 11.847], [9.404, 1.694, 10.482], [9.471, 5.82, 8.125], [0.996, 1.225, 6.308], [10.416, 8.448, 5.575], [0.038, 1.536, 15.649], [2.024, 6.709, 6.232], [6.22, 2.295, 5.97], [6.49, 9.203, 6.517], [7.465, 2.416, 8.286], [5.609, 8.139, 7.373], [10.324, 7.166, 10.29], [2.268, 9.375, 6.191], [1.0, 3.302, 10.433], [5.518, 10.246, 5.782], [4.285, 4.935, 24.512], [5.539, 4.886, 20.9], [6.77, 10.184, 22.744], [8.245, 3.185, 24.131], [9.865, 6.75, 20.371], [0.373, 8.418, 12.519], [0.088, 10.27, 18.738], [1.52, 3.181, 22.745], [4.287, 8.433, 24.508], [6.767, 3.186, 22.748], [9.492, 3.193, 22.544], [4.288, 1.434, 24.509], [8.959, 3.677, 16.689], [5.655, 4.935, 23.039], [4.245, 10.186, 22.552], [5.216, 5.834, 14.657], [5.488, 10.426, 18.792], [1.52, 6.681, 22.748], [1.845, 1.429, 24.559], [9.54, 1.436, 24.497], [2.687, 9.914, 19.067], [0.406, 4.932, 23.03], [6.884, 1.507, 17.206], [7.099, 8.436, 24.56], [1.844, 4.929, 24.56], [4.477, 1.045, 15.997], [0.81, 5.108, 17.516], [2.031, 10.003, 15.99], [4.222, 10.27, 20.348], [0.409, 8.43, 23.028], [4.241, 6.687, 22.553], [10.4, 4.834, 20.856], [7.895, 5.899, 15.232], [0.227, 8.543, 20.988], [1.53, 1.186, 19.182], [7.843, 3.377, 19.296], [8.175, 5.345, 17.364], [0.41, 1.431, 23.027], [7.1, 1.434, 24.558], [0.3, 1.412, 20.899], [10.399, 2.475, 18.639], [9.313, 9.897, 20.382], [9.468, 3.004, 20.375], [1.845, 8.432, 24.559], [6.707, 3.558, 14.826], [6.769, 6.684, 22.749], [1.522, 10.182, 22.742], [4.866, 6.716, 16.764], [4.392, 6.693, 18.732], [5.354, 8.564, 20.879], [9.538, 4.937, 24.504], [6.703, 1.738, 19.264], [9.54, 8.433, 24.5], [8.246, 6.683, 24.132], [4.24, 3.19, 22.554], [9.492, 6.685, 22.543], [7.098, 4.934, 24.562], [2.99, 3.18, 24.138], [8.246, 10.183, 24.129], [5.657, 1.434, 23.037], [9.496, 10.185, 22.543], [2.992, 10.18, 24.135], [1.072, 7.078, 19.142], [4.165, 3.342, 20.473], [2.675, 4.369, 19.824], [0.415, 3.384, 16.841], [2.992, 6.68, 24.138], [5.658, 8.435, 23.037], [2.44, 5.749, 18.442], [8.263, 8.157, 20.483], [5.499, 1.462, 20.919], [5.6, 10.161, 16.799], [1.244, 8.647, 17.473], [3.053, 1.558, 20.438], [3.63, 4.899, 16.777], [2.202, 4.875, 12.44], [8.989, 0.824, 16.702], [2.757, 5.0, 14.547], [4.754, 8.568, 16.134], [1.306, 3.663, 15.028], [6.774, 7.522, 17.521], [6.222, 5.049, 17.239], [4.999, 1.034, 12.734], [3.795, 3.21, 14.715], [8.261, 1.146, 20.425], [2.356, 1.327, 15.268], [6.798, 5.107, 14.257], [2.108, 2.115, 17.386], [8.249, 8.5, 17.121], [9.534, 3.12, 12.701], [8.212, 9.648, 18.391], [7.484, 4.877, 12.574], [9.335, 7.14, 17.256], [5.146, 3.195, 16.518], [6.259, 6.814, 20.013], [8.314, 5.904, 19.325], [2.605, 7.159, 16.761]]}, "structure_after_r2SCAN": {"cell_angstrom": [10.5, 10.5, 30.0], "elements": "O Si O O Si Si O O O O O Si O Si O Si O O Si O O O O Si Si O Si O Si O Si O O O Si Si O O Si O O O Si O Si O Si Si Si O O O Si Si O O O Si O O O O O O O Si O O O O O O O O O Hf Hf O O O O O O O O Hf O O O O O O O Hf O O O O O O Hf Hf O O O O Hf O Hf Hf O O O Hf Hf O O O O Hf O O O Hf O Hf O O O Hf Hf Hf O Hf O Hf O Hf Hf Hf Hf O O Hf Ce O O O Ce Ce O O O O O O O Ce V O V O O O O Ce Ce O O", "tags": "1000001100100110001011011011110010101011100100010011000011100010000010102122111222221221122212122111122111111221111212211121222222222211112211111111111111111111111111111", "positions_angstrom": [[8.421, 9.421, 9.861], [5.124, 1.172, 6.46], [5.323, 3.706, 8.798], [8.865, 1.651, 6.163], [7.66, 2.62, 6.682], [10.136, 1.412, 7.133], [7.816, 1.119, 12.509], [3.752, 0.391, 10.558], [8.237, 4.099, 6.429], [4.528, 6.225, 8.804], [10.42, 0.413, 12.426], [8.641, 9.618, 8.29], [7.549, 8.554, 5.438], [3.557, 0.944, 12.054], [2.938, 2.404, 11.971], [0.167, 6.698, 8.824], [8.772, 8.165, 7.588], [3.753, 8.69, 9.265], [2.841, 9.964, 9.617], [9.89, 0.076, 8.011], [9.15, 4.207, 10.409], [4.892, 1.71, 18.492], [0.75, 8.021, 8.028], [9.823, 7.266, 11.82], [1.002, 9.792, 11.996], [2.434, 0.303, 8.324], [7.339, 8.619, 10.771], [8.271, 7.779, 11.798], [2.295, 3.75, 11.279], [3.327, 4.381, 10.207], [5.025, 7.752, 8.848], [9.002, 6.321, 5.62], [6.233, 1.746, 10.501], [10.246, 2.674, 8.162], [9.316, 1.548, 12.06], [6.013, 2.256, 8.995], [7.289, 8.285, 15.868], [3.163, 4.462, 7.401], [10.077, 2.982, 9.774], [9.82, 5.786, 12.479], [6.43, 9.7, 11.523], [3.552, 1.296, 6.08], [1.809, 5.321, 7.098], [2.429, 10.36, 12.733], [9.44, 5.14, 6.648], [1.423, 5.681, 8.651], [2.34, 0.419, 6.714], [8.997, 4.43, 12.046], [8.935, 7.883, 5.979], [7.305, 10.165, 7.565], [1.472, 9.645, 10.457], [9.618, 7.765, 16.323], [4.047, 4.688, 8.793], [1.264, 8.144, 6.479], [5.156, 1.198, 8.098], [0.493, 4.634, 6.378], [6.282, 7.784, 9.882], [6.396, 0.784, 11.803], [9.417, 1.654, 10.442], [9.471, 5.82, 8.125], [0.996, 1.225, 6.308], [10.416, 8.448, 5.575], [-0.171, 0.279, 15.584], [2.024, 6.709, 6.232], [6.22, 2.295, 5.97], [6.49, 9.203, 6.517], [7.465, 2.416, 8.286], [5.609, 8.139, 7.373], [10.312, 7.116, 10.296], [2.268, 9.375, 6.191], [1.051, 3.216, 10.381], [5.518, 10.246, 5.782], [4.027, 3.777, 24.328], [5.239, 3.676, 20.728], [6.512, 9.025, 22.56], [7.986, 2.026, 23.947], [9.582, 5.594, 20.15], [0.364, 8.364, 12.483], [-0.154, 9.224, 18.527], [1.262, 2.022, 22.561], [4.029, 7.274, 24.324], [6.509, 2.027, 22.564], [9.234, 2.034, 22.36], [4.03, 0.276, 24.325], [8.794, 2.63, 16.5], [5.397, 3.777, 22.854], [3.987, 9.028, 22.367], [5.132, 4.92, 14.638], [5.281, 9.272, 18.621], [1.262, 5.522, 22.563], [1.587, 0.27, 24.375], [9.282, 0.278, 24.313], [2.447, 8.764, 18.942], [0.148, 3.773, 22.846], [6.825, 0.251, 17.014], [6.841, 7.277, 24.376], [1.586, 3.77, 24.376], [4.391, -0.126, 15.855], [1.012, 3.941, 16.667], [1.768, 8.708, 15.902], [4.006, 9.128, 20.196], [0.151, 7.272, 22.844], [3.983, 5.528, 22.369], [10.158, 3.689, 20.655], [7.751, 5.047, 15.504], [0.012, 7.376, 20.728], [1.308, 0.109, 19.049], [7.682, 2.221, 18.931], [7.883, 4.008, 17.556], [0.152, 0.272, 22.843], [6.842, 0.275, 24.374], [0.045, 0.283, 20.717], [10.305, 1.532, 18.512], [9.072, 8.743, 20.246], [9.248, 1.878, 20.199], [1.587, 7.274, 24.375], [6.649, 2.747, 14.584], [6.511, 5.525, 22.565], [1.264, 9.023, 22.558], [4.69, 5.604, 16.65], [4.094, 5.43, 18.635], [5.079, 7.441, 20.719], [9.28, 3.778, 24.32], [6.492, 0.558, 19.024], [9.282, 7.274, 24.316], [7.988, 5.524, 23.948], [3.982, 2.031, 22.37], [9.234, 5.527, 22.359], [6.84, 3.775, 24.378], [2.732, 2.022, 23.954], [7.988, 9.024, 23.945], [5.399, 0.275, 22.853], [9.237, 9.026, 22.359], [2.734, 9.022, 23.951], [0.916, 5.672, 18.971], [3.965, 2.126, 20.26], [2.388, 2.948, 19.475], [0.167, 2.173, 16.584], [2.734, 5.522, 23.954], [5.4, 7.276, 22.853], [2.296, 4.45, 18.217], [8.012, 7.048, 20.376], [5.285, 0.317, 20.714], [5.525, 8.982, 16.652], [1.166, 7.447, 17.489], [2.825, 0.364, 20.316], [3.579, 3.728, 16.595], [2.032, 4.65, 12.581], [8.885, -0.648, 16.556], [2.31, 3.861, 14.704], [4.578, 7.454, 16.02], [1.054, 2.216, 14.687], [6.49, 6.351, 17.604], [5.997, 3.872, 17.183], [5.044, 0.944, 12.704], [3.562, 2.034, 14.691], [8.052, 0.031, 20.183], [2.255, 0.098, 15.273], [6.756, 4.386, 14.302], [1.915, 0.934, 17.238], [8.077, 7.121, 17.158], [9.61, 3.034, 12.679], [8.022, 8.398, 18.288], [7.493, 4.607, 12.634], [9.086, 5.807, 17.835], [5.095, 2.058, 16.216], [5.942, 5.64, 19.951], [7.829, 4.598, 19.567], [2.53, 6.007, 16.627]]}, "run_times": ["melt and quench of 2 cells with the learned potential PET-MAD, 64 runs (169 atoms): 2,076 to 7,426 s each on 4 vCPUs (AMD EPYC, Intel Xeon).", "r²SCAN relaxation, 126 runs (169 atoms): 527 to 4,284 s each on 16 vCPUs (AMD EPYC, Intel Xeon).", "HSE06 single point, 4 runs (169 atoms): 1,064 to 1,341 s each on 16 vCPUs (AMD EPYC, Intel Xeon).", "r²SCAN relaxation, with no result as it passed its time limit: 21,604 s on 16 vCPUs (Intel Xeon)."]}